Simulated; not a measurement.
{"material": "amorphous Y₀.₇Sr₀.₃O₁.₃₅ on 4H-SiC", "family": "amorphous insulators on GaN and silicon carbide", "design": {"channel": "4H-SiC", "host": "Y", "guest": "Sr", "share": 0.3, "nitrogen": 0}, "what": "one cell of amorphous Y₀.₇Sr₀.₃O₁.₃₅", "formula": "Sr13Y30O58", "method": "Quenched from the melt with the learned potential PET-MAD, which also gave the vibrations, and relaxed with its cell in r²SCAN (our DFT code). The gap with vibrations is from one snapshot, so its difference from the gap at rest is noisy. A gap is at Γ. It passes over one filled level for every 20 anions, and up to as many empty ones that are spread over fewer than ten atoms. The optical permittivity is from r²SCAN in VASP.", "check_against_measurements": {"summary": "Barriers for holes were compared with 18 photoemission values from three groups, mostly of simple oxides on GaN. A change of insulator within one group's values was 0.63 eV off, against 1.03 eV for predicting no change, but among the metal oxides alone it was hardly better than predicting no change. Barriers for electrons failed the same check (1.6 eV off, no better than no change), and oxynitrides, the interface's own dipole and the other properties are unchecked.", "properties": {"barrier for holes": {"bar": "missed, with an error in a change of 0.63 eV, where 0.5 was allowed and predicting no change gives 1.03", "least_change_taken_as_resolved": "0.65 eV"}}, "failed": {"barrier for electrons": "an error in a change of 1.63 eV, against a bar of 0.50 and 1.60 for predicting no change"}}, "known_limit": "Against 12 measured cases on GaN and SiC, ten of this method's conduction edges were within about 0.8 eV, as often high as low. MgO's was about 3 eV too low, and that of an oxide of Al and Ti 1.5 eV too high. So a change in the barrier for electrons between insulators was no better than predicting none.", "caveats": ["By our own rule, a cell is partly crystallised if its cations' strongest Bragg peak is over half a perfect crystal's. Glassy ones have 0.15 to 0.4 of it, and some lie between.", "The hybrid's gaps of these glasses can miss those of real films by about 2 eV either way. Silica's is 9.9 eV against a measured 8.9 (Afanas'ev and Stesmans, 2000), and MgO's barriers on GaN are 2.3 eV for holes and 0.1 for electrons, against a measured 1.2 and 2.8 (Supardan and colleagues, 2019)."], "quench_ps": 13.8, "partly_crystallised": true, "density_g_cm3": 4.801, "optical_permittivity_zz": 3.667, "gap_ev": {"r2scan": 3.831, "hse06": 4.77, "dielectric_dependent_pbe0": 5.704, "dielectric_dependent_pbe0_with_vibrations": 5.484}, "cations": {"Sr": {"anions_around": 5.769, "median_bond_angstrom": 2.515}, "Y": {"anions_around": 5.967, "median_bond_angstrom": 2.28}}, "largest_force_left_ev_angstrom": 0.021, "structure_from_learned_potential": {"lattice_angstrom": [[11.895, 0.0, 0.0], [0.0, 11.895, 0.0], [0.0, 0.0, 11.895]], "sites_fractional": [["O", 0.0432, 0.5076, 0.9348], ["O", 0.1576, 0.9552, 0.3462], ["O", 0.6231, 0.8831, 0.9459], ["O", 0.6033, 0.3775, 0.4254], ["Y", 0.7808, 0.695, 0.5644], ["O", 0.1951, 0.5078, 0.116], ["O", 0.2498, 0.169, 0.1019], ["O", 0.799, 0.1823, 0.0094], ["O", 0.4243, 0.5842, 0.252], ["Sr", 0.7194, 0.2267, 0.797], ["Sr", 0.718, 0.0084, 0.086], ["O", 0.3825, 0.8241, 0.7686], ["O", 0.1783, 0.4889, 0.5559], ["Sr", 0.4097, 0.3424, 0.4045], ["O", 0.3529, 0.6916, 0.0173], ["O", 0.0796, 0.9963, 0.6327], ["Sr", 0.9745, 0.0995, 0.0782], ["O", 0.612, 0.3924, 0.806], ["Y", 0.7652, 0.3058, 0.1339], ["O", 0.8678, 0.378, 0.8026], ["Y", 0.2159, 0.3235, 0.639], ["Y", 0.1958, 0.3305, 0.181], ["Y", 0.998, 0.4914, 0.1254], ["Y", 0.0085, 0.667, 0.8459], ["O", 0.2849, 0.972, 0.9473], ["Sr", 0.0212, 0.8117, 0.2532], ["Y", 0.2688, 0.8261, 0.4227], ["Y", 0.2494, 0.9323, 0.6885], ["O", 0.8856, 0.5255, 0.501], ["O", 0.652, 0.5588, 0.248], ["Y", 0.2723, 0.6649, 0.191], ["O", 0.6659, 0.7661, 0.706], ["O", 0.064, 0.1421, 0.897], ["Y", 0.057, 0.5469, 0.4093], ["Sr", 0.2665, 0.9724, 0.1631], ["O", 0.89, 0.9578, 0.2085], ["Sr", 0.0883, 0.1056, 0.4657], ["Y", 0.9892, 0.0021, 0.8078], ["Y", 0.2347, 0.8021, 0.9308], ["Y", 0.0247, 0.3256, 0.8792], ["O", 0.582, 0.0765, 0.6978], ["Y", 0.7621, 0.6558, 0.1401], ["O", 0.4104, 0.3222, 0.6487], ["O", 0.6804, 0.0739, 0.281], ["Y", 0.5124, 0.4879, 0.1251], ["Y", 0.4429, 0.3432, 0.8338], ["Sr", 0.5758, 0.4503, 0.6122], ["Y", 0.2483, 0.1487, 0.9127], ["O", 0.4459, 0.5971, 0.6876], ["O", 0.7946, 0.0553, 0.4851], ["O", 0.3051, 0.1005, 0.7389], ["O", 0.0855, 0.8438, 0.8147], ["O", 0.5081, 0.1602, 0.4373], ["O", 0.4173, 0.4723, 0.9567], ["O", 0.6157, 0.6199, 0.0269], ["O", 0.2272, 0.3438, 0.8452], ["O", 0.163, 0.6843, 0.3456], ["O", 0.9218, 0.682, 0.6912], ["O", 0.6232, 0.8592, 0.487], ["O", 0.4374, 0.1914, 0.9312], ["Y", 0.4218, 0.1326, 0.5931], ["Sr", 0.492, 0.6571, 0.87], ["O", 0.8545, 0.9212, 0.7066], ["O", 0.6468, 0.6066, 0.487], ["Y", 0.8995, 0.3797, 0.6247], ["O", 0.4748, 0.0199, 0.1379], ["Y", 0.0024, 0.8325, 0.6041], ["Y", 0.54, 0.6834, 0.3519], ["Y", 0.4518, 0.1992, 0.1138], ["O", 0.382, 0.8193, 0.2709], ["O", 0.2016, 0.6389, 0.8138], ["Y", 0.7777, 0.929, 0.346], ["O", 0.1794, 0.7794, 0.5851], ["O", 0.3708, 0.9444, 0.5475], ["O", 0.925, 0.6195, 0.2432], ["O", 0.8043, 0.3115, 0.3122], ["O", 0.7539, 0.2882, 0.5948], ["O", 0.8879, 0.8077, 0.4624], ["O", 0.0792, 0.4139, 0.2968], ["Sr", 0.75, 0.5096, 0.9007], ["Y", 0.7064, 0.9718, 0.6121], ["O", 0.0431, 0.2829, 0.6742], ["O", 0.8756, 0.9594, 0.9402], ["Y", 0.2393, 0.5117, 0.9397], ["O", 0.3975, 0.7012, 0.489], ["Y", 0.4965, 0.7803, 0.6172], ["O", 0.5906, 0.3214, 0.1053], ["Y", 0.7458, 0.4745, 0.3757], ["Sr", 0.5073, 0.9855, 0.341], ["Y", 0.7718, 0.8291, 0.8594], ["Sr", 0.5106, 0.8113, 0.0999], ["O", 0.376, 0.34, 0.2093], ["O", 0.1601, 0.7983, 0.1001], ["O", 0.0323, 0.3112, 0.0746], ["O", 0.8536, 0.6898, 0.9501], ["Sr", 0.4782, 0.9973, 0.8624], ["O", 0.2562, 0.2125, 0.5019], ["O", 0.6635, 0.799, 0.2389], ["Y", 0.6936, 0.2063, 0.4218], ["Y", 0.2735, 0.6262, 0.6356], ["O", 0.8193, 0.4718, 0.0836]]}, "structure_after_r2scan": {"lattice_angstrom": [[11.829, -0.081, 0.194], [-0.081, 11.675, 0.217], [0.194, 0.217, 11.866]], "sites_fractional": [["O", 0.0256, 0.5127, 0.9414], ["O", 0.1595, 0.9447, 0.3495], ["O", 0.6033, 0.8684, 0.9482], ["O", 0.7306, 0.3541, 0.498], ["Y", 0.7557, 0.7259, 0.5784], ["O", 0.1697, 0.5214, 0.1208], ["O", 0.2622, 0.1656, 0.1026], ["O", 0.8397, 0.221, 0.0016], ["O", 0.4121, 0.5732, 0.2706], ["Sr", 0.7239, 0.2228, 0.8361], ["Sr", 0.7112, 0.0038, 0.0756], ["O", 0.3648, 0.8179, 0.763], ["O", 0.2399, 0.4871, 0.5714], ["Sr", 0.362, 0.3877, 0.4052], ["O", 0.3435, 0.6929, 0.0207], ["O", 0.068, 0.0051, 0.615], ["Sr", 0.9833, 0.1033, 0.0867], ["O", 0.624, 0.4086, 0.786], ["Y", 0.7441, 0.3195, 0.1147], ["O", 0.874, 0.3728, 0.7838], ["Y", 0.2305, 0.3121, 0.6574], ["Y", 0.2292, 0.3387, 0.1621], ["Y", 0.9837, 0.4796, 0.1313], ["Y", 0.9916, 0.6806, 0.8469], ["O", 0.2698, 0.9731, 0.946], ["Sr", 0.0171, 0.791, 0.2678], ["Y", 0.2655, 0.8183, 0.4332], ["Y", 0.2243, 0.9406, 0.6952], ["O", 0.9271, 0.4995, 0.4954], ["O", 0.6453, 0.5359, 0.2512], ["Y", 0.2608, 0.6561, 0.1979], ["O", 0.6317, 0.7385, 0.7198], ["O", 0.0517, 0.1382, 0.8891], ["Y", 0.1034, 0.4972, 0.4508], ["Sr", 0.2686, 0.9697, 0.168], ["O", 0.8751, 0.9454, 0.1883], ["Sr", 0.1195, 0.1349, 0.4521], ["Y", 0.9516, 0.0403, 0.7697], ["Y", 0.2145, 0.8025, 0.9417], ["Y", 0.9999, 0.3245, 0.9059], ["O", 0.5598, 0.0139, 0.691], ["Y", 0.7504, 0.6488, 0.1207], ["O", 0.4284, 0.3134, 0.6696], ["O", 0.6477, 0.1676, 0.2077], ["Y", 0.5022, 0.4792, 0.1339], ["Y", 0.4586, 0.3648, 0.8563], ["Sr", 0.5778, 0.4462, 0.6023], ["Y", 0.2408, 0.1573, 0.9133], ["O", 0.3759, 0.5297, 0.795], ["O", 0.8024, 0.0669, 0.4181], ["O", 0.2835, 0.1131, 0.7329], ["O", 0.0591, 0.8638, 0.8104], ["O", 0.5747, 0.138, 0.4745], ["O", 0.3591, 0.412, 0.0205], ["O", 0.5957, 0.6118, 0.0279], ["O", 0.1911, 0.3403, 0.8447], ["O", 0.1631, 0.667, 0.3613], ["O", 0.8964, 0.6839, 0.6972], ["O", 0.6424, 0.8695, 0.488], ["O", 0.4372, 0.1856, 0.9177], ["Y", 0.4305, 0.1376, 0.5993], ["Sr", 0.4923, 0.6762, 0.8707], ["O", 0.8292, 0.9074, 0.6672], ["O", 0.6651, 0.6047, 0.4796], ["Y", 0.8894, 0.3401, 0.606], ["O", 0.4794, 0.0101, 0.1332], ["Y", 0.9957, 0.8324, 0.5962], ["Y", 0.5381, 0.6769, 0.3612], ["Y", 0.4679, 0.1976, 0.1034], ["O", 0.3918, 0.8171, 0.2917], ["O", 0.177, 0.6575, 0.8256], ["Y", 0.7828, 0.9007, 0.343], ["O", 0.1731, 0.7774, 0.5971], ["O", 0.3618, 0.9544, 0.5419], ["O", 0.8974, 0.6125, 0.2357], ["O", 0.8333, 0.3475, 0.2715], ["O", 0.8303, 0.1594, 0.6715], ["O", 0.8902, 0.799, 0.4495], ["O", 0.1729, 0.3783, 0.3334], ["Sr", 0.7601, 0.5254, 0.8654], ["Y", 0.7187, 0.0383, 0.5867], ["O", 0.0652, 0.3039, 0.5746], ["O", 0.8076, 0.0084, 0.8889], ["Y", 0.2254, 0.5098, 0.9321], ["O", 0.4177, 0.7012, 0.5263], ["Y", 0.4973, 0.8437, 0.6203], ["O", 0.5853, 0.3383, 0.0281], ["Y", 0.7924, 0.5015, 0.3719], ["Sr", 0.5085, 0.9964, 0.3412], ["Y", 0.7468, 0.8419, 0.8385], ["Sr", 0.5, 0.8011, 0.1105], ["O", 0.4133, 0.3197, 0.229], ["O", 0.1564, 0.7991, 0.1168], ["O", 0.0528, 0.3082, 0.0897], ["O", 0.8335, 0.717, 0.9476], ["Sr", 0.4631, 0.9907, 0.8736], ["O", 0.2944, 0.2162, 0.5047], ["O", 0.6545, 0.7971, 0.2434], ["Y", 0.7157, 0.2193, 0.3712], ["Y", 0.2869, 0.6378, 0.6682], ["O", 0.8159, 0.4836, 0.0539]]}, "run_times": ["r²SCAN and HSE06 on the channel's crystal in our DFT code (8 atoms): 8 s on 16 vCPUs (Intel Xeon).", "melt, quench and vibrations of the glass with PET-MAD, 6 runs (101 atoms): 2,363 to 3,747 s each on 4 vCPUs (AMD EPYC).", "r²SCAN relaxation of the glass in our DFT code, 6 runs (101 atoms): 216 to 734 s each on 16 vCPUs (Intel Xeon).", "levels of the glass in our DFT code, once with HSE06 and twice with dielectric-dependent PBE0, 6 runs (101 atoms): 351 to 539 s each on 16 vCPUs (Intel Xeon).", "melt and quench of the insulator on the channel with PET-MAD, 10 runs (274 atoms): 1,150 to 2,114 s each on 16 vCPUs (AMD EPYC, Intel Xeon).", "r²SCAN relaxation of the stack in our DFT code, 10 runs (370 atoms): 335 to 698 s each on 16 vCPUs (Intel Xeon)."]}